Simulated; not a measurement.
{"material": "amorphous In₉₅Zn₅ oxide", "family": "amorphous oxide semiconductors", "design": {"base": "In", "second": "Zn", "second_percent": 5, "third": null, "third_percent": 0, "fourth": null, "fourth_percent": 0}, "nominal_atomic_percent": {"In": 38.38, "O": 59.6, "Zn": 2.02}, "method": "One cell of this glass, which learned potentials quenched from the melt and DFT then relaxed. One cell's values scatter about the glass's. Springs kept the hot anions from pairing. So fast a quench leaves more disorder than a real glass has, and the composition may really crystallise or unmix. VASP then calculated the cells in r²SCAN+rVV10 at one k-point, without spin. A cell counts as relaxed if no force is over 0.15 eV/Å. A learned potential proposes how the ions follow a strain or a field, and directions in which it slides are pinned. That can leave one cell's modulus a fifth too high. The moduli are Voigt's averages, an upper bound. Neighbours are counted within 1.32 times the cation's usual distance to its three nearest anions, and their means are over the cations. The mean bond length averages each kind of bond's median. The formation energy is from the elements' crystals and molecules, whose runs had their own cutoff and k-meshes, with no correction. The electrons' responses are plain r²SCAN's. ε∞ is from our DFT code, by perturbation theory on a 3×3×3 mesh, with the cells as VASP had relaxed them. The ions' part of κ is VASP's, with Born charges from a finite field at one k-point. The spectrum is VASP's, of independent electrons on a 3×3×3 mesh, with the empty bands raised by HSE06's shift. Tauc's line is fitted where α is 30,000 to 200,000 per cm, and no gap is given where it ends well below the cells' lowest transitions. The index is at 633 nm, from our DFT code's ε∞, with that spectrum's dispersion.", "check_against_measurements": {"summary": "Against measurements on dense films and bulk glasses of oxides and oxynitrides, this method's mean error, and its root-mean-square error in a change, were: density 1% low and 5% (45 cases); Young's modulus 18% low and 21% (29 cases); index 1% high and 3% (34 cases); dielectric constant κ 3% low and 37% (76 cases); Tauc gap 13% low and 23% (31 cases, and 1 with no value). Over amorphous materials of all sorts, they were 1% high and 2% for 50 bond lengths, and 1% high and 13% for 53 coordination numbers. No formation energy or thermal conductivity was compared. Those cases had ε∞ from VASP's finite field at one k-point, so the index and κ with our DFT code's ε∞ haven't been compared with measurements.", "properties": {"density": {"bar": "met", "least_change_taken_as_resolved": "12%"}, "Young's modulus": {"bar": "missed, with an error in a change of 21% (23% among films), against a bar of 11% and 64% for predicting no change", "least_change_taken_as_resolved": "26%"}, "refractive index": {"bar": "missed, with an error in a change of 4.1% among films, against a bar of 3.5% and 19% for predicting no change", "least_change_taken_as_resolved": "7%"}, "dielectric constant κ": {"bar": "missed, with an error in a change of 37% (45% among films), against a bar of 15% and 90% for predicting no change", "least_change_taken_as_resolved": "57%"}, "mean bond length": {"bar": "missed, with an error in a change of 2.7% among films, against a bar of 2% and 22% for predicting no change", "least_change_taken_as_resolved": "4%"}, "mean coordination number": {"bar": "missed, with an error in a change of 13% (15% among films), against a bar of 10% and 69% for predicting no change", "least_change_taken_as_resolved": "17%"}}}, "atoms_in_the_cell": {"In": 38, "O": 59, "Zn": 2}, "density_g_per_cm3": 6.708, "youngs_modulus_gpa": 107.207, "mean_coordination": 5.375, "mean_bond_length_angstrom": 2.138, "formation_energy_ev_per_atom": -1.753, "static_dielectric_constant": 16.13, "refractive_index": 2.225, "bulk_modulus_gpa": 109.055, "shear_modulus_gpa": 40.118, "electronic_dielectric_constant": 4.542, "hse06_gap_between_levels_at_gamma_ev": 1.952, "failures": [], "structure_from_the_learned_potential": {"cubic_cell_side_angstrom": 11.062, "positions_angstrom": {"In": [[10.184, 6.453, 3.501], [4.296, 2.072, 5.305], [4.584, 10.091, 0.551], [9.324, 3.038, 9.96], [5.329, 8.973, 8.691], [9.861, 2.368, 4.767], [4.401, 6.714, 4.208], [4.622, 3.768, 2.356], [9.94, 5.173, 6.82], [1.038, 2.655, 8.031], [2.13, 8.605, 2.846], [7.539, 10.183, 0.583], [6.501, 2.074, 11.01], [6.419, 5.443, 9.041], [6.944, 2.92, 7.189], [6.726, 1.085, 3.211], [3.327, 3.932, 10.137], [5.345, 6.92, 0.68], [3.948, 1.036, 8.647], [1.65, 4.685, 4.528], [7.073, 5.309, 5.004], [7.347, 11.028, 6.26], [1.131, 0.293, 5.911], [0.481, 3.407, 1.638], [4.357, 9.832, 5.708], [1.315, 0.579, 10.523], [9.754, 8.826, 6.119], [7.252, 8.663, 3.458], [3.846, 4.602, 7.098], [8.639, 7.889, 8.902], [10.737, 8.413, 0.36], [10.094, 10.389, 3.387], [0.696, 5.794, 9.485], [2.431, 0.864, 2.92], [1.931, 7.633, 6.36], [9.171, 0.082, 9.079], [2.314, 8.682, 9.475], [2.316, 5.933, 1.382]], "O": [[0.219, 5.999, 5.477], [4.736, 2.316, 10.167], [6.548, 3.105, 1.781], [8.622, 9.66, 7.684], [1.228, 6.666, 3.08], [9.613, 7.203, 1.641], [8.208, 10.383, 2.543], [1.125, 7.421, 8.24], [0.562, 9.794, 10.034], [2.693, 3.33, 5.726], [9.104, 7.02, 7.021], [2.091, 0.73, 7.644], [8.047, 1.275, 7.71], [10.692, 1.502, 9.404], [3.119, 0.31, 5.001], [4.215, 5.03, 0.71], [2.263, 2.224, 9.687], [9.595, 3.976, 0.772], [8.34, 1.188, 10.761], [0.523, 0.777, 3.932], [6.314, 7.302, 4.731], [4.762, 2.544, 7.344], [5.413, 10.68, 7.32], [6.112, 10.328, 10.078], [2.45, 4.129, 2.635], [4.394, 5.325, 8.995], [1.523, 7.318, 11.037], [10.908, 3.923, 3.578], [8.649, 2.009, 3.198], [6.283, 8.614, 1.551], [9.001, 9.392, 10.426], [9.273, 10.895, 5.287], [7.401, 3.575, 9.271], [9.9, 6.701, 10.041], [8.356, 5.38, 3.389], [5.989, 0.45, 1.361], [3.196, 8.452, 4.677], [4.268, 8.202, 10.45], [1.377, 4.55, 0.056], [4.289, 1.887, 3.182], [7.004, 5.935, 11.019], [3.077, 5.996, 5.685], [10.456, 4.228, 8.583], [6.21, 10.204, 4.585], [5.212, 4.757, 4.078], [2.03, 4.516, 8.287], [9.266, 8.298, 4.171], [6.141, 4.883, 6.868], [0.003, 2.092, 6.353], [3.162, 10.202, 2.036], [6.433, 1.8, 5.245], [8.575, 3.877, 5.918], [0.368, 9.469, 2.114], [6.676, 7.452, 8.562], [3.816, 7.218, 2.245], [3.538, 8.703, 7.508], [3.222, 10.638, 10.039], [1.259, 1.539, 1.309], [0.683, 9.27, 5.787]], "Zn": [[8.831, 5.914, 0.508], [8.313, 3.742, 2.349]]}}, "structure_relaxed_by_dft": {"cubic_cell_side_angstrom": 11.042, "positions_angstrom": {"In": [[10.165, 6.434, 3.493], [4.294, 2.066, 5.302], [4.579, 10.074, 0.55], [9.307, 3.019, 9.944], [5.32, 8.975, 8.671], [9.826, 2.367, 4.765], [4.393, 6.709, 4.203], [4.624, 3.756, 2.353], [9.934, 5.151, 6.808], [1.026, 2.651, 8.021], [2.124, 8.593, 2.831], [7.533, 10.177, 0.577], [6.497, 2.073, 10.983], [6.406, 5.432, 9.014], [6.935, 2.911, 7.183], [6.707, 1.083, 3.206], [3.322, 3.918, 10.126], [5.33, 6.906, 0.669], [3.945, 1.031, 8.627], [1.646, 4.673, 4.525], [7.065, 5.307, 5.012], [7.34, 11.006, 6.256], [1.125, 0.303, 5.895], [0.469, 3.4, 1.642], [4.346, 9.815, 5.695], [1.315, 0.575, 10.505], [9.735, 8.797, 6.103], [7.242, 8.65, 3.445], [3.832, 4.598, 7.092], [8.617, 7.865, 8.881], [10.715, 8.396, 0.356], [10.074, 10.388, 3.378], [0.693, 5.78, 9.465], [2.436, 0.879, 2.913], [1.915, 7.616, 6.338], [9.166, 0.069, 9.064], [2.309, 8.664, 9.446], [2.313, 5.917, 1.379]], "O": [[0.227, 6.005, 5.477], [4.717, 2.299, 10.168], [6.543, 3.107, 1.772], [8.602, 9.636, 7.662], [1.232, 6.645, 3.082], [9.613, 7.17, 1.63], [8.195, 10.367, 2.536], [1.104, 7.41, 8.214], [0.557, 9.773, 10.012], [2.678, 3.31, 5.717], [9.07, 6.99, 7.0], [2.087, 0.722, 7.633], [8.045, 1.271, 7.714], [10.677, 1.487, 9.387], [3.111, 0.311, 4.985], [4.213, 5.017, 0.712], [2.251, 2.224, 9.675], [9.573, 3.963, 0.772], [8.341, 1.173, 10.751], [0.523, 0.79, 3.913], [6.307, 7.293, 4.726], [4.756, 2.548, 7.339], [5.401, 10.681, 7.303], [6.11, 10.33, 10.044], [2.448, 4.101, 2.634], [4.381, 5.321, 8.993], [1.53, 7.307, 11.012], [10.874, 3.931, 3.578], [8.634, 1.995, 3.185], [6.277, 8.596, 1.537], [8.983, 9.365, 10.4], [9.262, 10.885, 5.285], [7.386, 3.563, 9.261], [9.884, 6.687, 10.01], [8.336, 5.374, 3.394], [5.973, 0.452, 1.355], [3.179, 8.441, 4.662], [4.262, 8.191, 10.426], [1.36, 4.54, 0.06], [4.304, 1.878, 3.179], [6.991, 5.926, 10.984], [3.073, 5.98, 5.674], [10.425, 4.213, 8.58], [6.198, 10.185, 4.579], [5.209, 4.75, 4.076], [2.015, 4.519, 8.261], [9.25, 8.282, 4.156], [6.126, 4.882, 6.867], [11.041, 2.098, 6.339], [3.15, 10.196, 2.024], [6.437, 1.803, 5.245], [8.553, 3.865, 5.915], [0.362, 9.448, 2.11], [6.652, 7.442, 8.544], [3.815, 7.208, 2.238], [3.531, 8.681, 7.489], [3.218, 10.614, 10.019], [1.245, 1.534, 1.309], [0.678, 9.261, 5.779]], "Zn": [[8.819, 5.885, 0.493], [8.299, 3.739, 2.351]]}}, "run_times": ["melt and quench on the learned potential PET-MAD-S 1.6, 3 runs (99 atoms): 10,284 to 15,269 s each on 4 vCPUs (AMD EPYC, Intel Xeon).", "r²SCAN response to a field in our DFT code, 4 runs (99 atoms): 29 to 33 s each on one H100."]}